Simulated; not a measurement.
{"formula": "ScMn7Fe5", "space_group": "Cm", "property": "Bader charges", "method": {"name": "r²SCAN, with Bader's analysis of the density", "program": "our DFT code", "known_error": "In our tests on over 100 crystals, our DFT code's and VASP's mean charges of an element differed by 0.01 e in the median, and by about 0.3 e at most, in perchlorates, where our DFT code's match a calculation with all the electrons."}, "notes": ["Sites are numbered by element in the order of the structure's list, and are given only where an element's atoms differ by 0.05 e or more.", "A Bader charge is not an oxidation state: in a salt it's usually smaller, and in an alloy it also counts how the atoms share the space.", "Our own script averages the atoms' charges, and gives any maximum of the density on a bond between two like atoms of a non-metal or metalloid to those atoms.", "Electrons between the atoms, as in an electride, count as an atom's unless the density has a maximum there.", "The remaining notes are on the crystal's structure and ground state.", "r²SCAN puts the magnetic metals Cr, Fe and Co too low in energy beside many of their compounds, so one that has been made can seem unstable, most of all where that element is among its competing phases.", "A non-collinear magnetic order, of which none was calculated, may be lower.", "r²SCAN can give a metal moments that are too large, or that the real one lacks, and can choose the wrong order.", "r²SCAN's large moments on Mn made several metals' volumes over 5% too large in our tests."], "values": {"mean_charges_e": {"Sc": 1.57, "Mn": 0.1, "Fe": -0.46}, "charges_of_unlike_sites_e": {"Mn1": 0.16, "Mn2": 0.18, "Mn3": 0.18, "Mn4": 0.02, "Mn5": -0.01, "Mn6": 0.24, "Mn7": -0.04, "Fe1": -0.35, "Fe2": -0.5, "Fe3": -0.47}, "mean_basin_volumes_Å3": {"Sc": 11.5, "Mn": 13.9, "Fe": 14.2}}, "structure": {"cell": {"a": 12.186, "b": 4.81, "c": 8.505, "beta": 133.85}, "sites": [["Sc", "2a", 0, 0, 0], ["Mn", "2a", 0.0279, 0, 0.6812], ["Mn", "2a", 0.0299, 0, 0.391], ["Mn", "2a", 0.3862, 0, 0.405], ["Mn", "2a", 0.5245, 0, 0.2378], ["Mn", "2a", 0.5265, 0, 0.8452], ["Mn", "2a", 0.6628, 0, 0.6815], ["Mn", "2a", 0.745, 0, 0.2612], ["Fe", "2a", 0.2994, 0, 0.8189], ["Fe", "4b", 0.2744, 0.2471, 0.0401], ["Fe", "4b", 0.2783, 0.2538, 0.5472]], "relaxed_in": "r²SCAN", "starting_structure": "a calculated one from the Alexandria database"}, "ground_state": {"method": "r²SCAN", "program": "our DFT code", "energy_above_hull_meV_per_atom": 69, "magnetic_order": "ferrimagnetic"}, "notes_on_the_results": {"notes": ["The remaining notes are on the crystal's structure and ground state.", "The crystal's relaxation began in space group Imm2 with 13 atoms in the primitive cell, and didn't keep that symmetry."]}, "run_times": {"this_property": ["Our DFT code, r²SCAN single point with Bader charges (13 atoms, 500 k-points, spin-polarised): 2.3 min on 16 vCPUs (Intel Xeon)."]}}